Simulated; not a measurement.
{"formula": "Ta4FeRh", "space_group": "P4/mcc", "property": "relaxed structure and formation energy", "method": {"name": "r²SCAN", "program": "our DFT code", "known_error": "On magnetic metals in our tests, it missed measured formation enthalpies by 0.08 eV per atom and volumes by 2% on average. Its competing phases and elements may have used any of our builds. Put on one zero, their energies agreed within 0.13 meV per atom in nine of ten, but about one magnetic run in fifty ended in another state."}, "notes": ["A learned potential took the relaxation's first steps, and DFT finished it. No distortion of lower symmetry was looked for, except any that an order of spins or orbitals brings, so the crystal may be unstable against one.", "The values with spin–orbit coupling rest on a further run, with no atom moved and the spins started along c. All the others leave it out. In our tests on six compounds, our DFT code and VASP differed by 0.01 eV per atom on average in the coupling's effect on the formation energy.", "The hull is built from a list of measured and predicted phases of these elements, in the same method. Most of those were relaxed by a learned potential and then loosely by DFT, which in a few left the potential's cell as it was.", "In our tests the cohesive energies of 22 transition metals missed by 0.4 eV per atom on average, and a compound carries its elements' errors in proportion.", "The states at the Fermi level are averaged over about 0.1 eV.", "The formation energy is relative to bcc Ta, ferromagnetic bcc Fe and fcc Rh.", "Our list of phases has no other structure of this formula, so none was compared.", "r²SCAN puts the magnetic metals Cr, Fe and Co too low in energy beside many of their compounds, so one that has been made can seem unstable, most of all where that element is among its competing phases. In our tests, the formation energies of CoSb, Co₂P, Zr₂Co, HfCo₂, FeGe, FeSi and Cr₃Si lay about 0.1 to 0.2 eV per atom above measured ones, but those of Pt's alloys with Cr or Fe (CrPt₃, FePt, FePt₃ and Fe₃Pt) lay about as far below.", "r²SCAN can give a metal moments that are too large, or that the real one lacks, and can choose the wrong order."], "values": {"formation_energy_eV_per_atom": -0.165, "energy_above_hull_meV_per_atom": 108, "cohesive_energy_eV_per_atom": 7.15, "band_gap_eV": 0.0, "states_at_fermi_level_per_eV_per_atom": 0.67, "unenhanced_sommerfeld_coefficient_mJ_per_K2_per_mol_of_atoms": 1.58, "density_g_per_cm3": 14.98, "volume_Å3_per_atom": 16.3, "magnetic_order": "ferromagnetic", "kind_of_order_is_decided_in_this_method": true, "net_moment_μB_per_formula_unit": 0.79, "formation_energy_with_spin_orbit_eV_per_atom": -0.176, "band_gap_with_spin_orbit_eV": 0.0, "states_at_fermi_level_with_spin_orbit_per_eV_per_atom": 0.71, "dimensions_of_bonding": 3, "is_polar": false, "nearest_neighbours_Å": {"Fe–Fe": 2.54, "Rh–Rh": 2.54, "Ta–Fe": 2.61}, "neighbours": {"Ta": "2 Fe at 2.61 Å, 2 Rh at 2.71 Å and 11 Ta at 2.80 to 3.38 Å", "Fe": "2 Fe at 2.54 Å and 8 Ta at 2.61 Å", "Rh": "2 Rh at 2.54 Å and 8 Ta at 2.71 Å"}, "lowest_mixture_of_other_formulas": [{"formula": "Ta3Rh", "space_group": "Pm-3n", "share_of_atoms": 0.667, "formation_energy_eV_per_atom": -0.364, "structure_is_by_analogy": true}, {"formula": "Ta7Fe6", "space_group": "R-3m", "share_of_atoms": 0.167, "formation_energy_eV_per_atom": -0.089, "structure_is_from": "the Materials Project"}, {"formula": "Ta6Fe7", "space_group": "R-3m", "share_of_atoms": 0.167, "formation_energy_eV_per_atom": -0.094, "structure_is_from": "the Materials Project"}], "energy_above_that_mixture_meV_per_atom": 108}, "structure": {"cell": {"a": 6.202, "c": 5.085}, "sites": [["Ta", "8m", 0.1525, 0.3336, 0], ["Fe", "2a", 0, 0, 0.25], ["Rh", "2c", 0.5, 0.5, 0.25]], "relaxed_in": "r²SCAN", "before_relaxation": {"source": "a calculated one from the Alexandria database", "space_group": "P4/mcc", "cell": {"a": 6.187, "c": 5.182}, "sites": [["Ta", "8m", 0.1511, 0.3294, 0], ["Fe", "2a", 0, 0, 0.25], ["Rh", "2c", 0.5, 0.5, 0.25]]}}, "run_times": {"relaxation_and_ground_state": ["The learned potential PET-OMat, first guess at the structure, which DFT may not use (12 atoms): 10 s on 4 vCPUs (Intel Xeon).", "Our DFT code, r²SCAN single point, 9 runs (12 atoms): from 10 s (250 k-points, light settings) to 64 s (250 k-points, spin-polarised, light settings) on 4 vCPUs (AMD EPYC), summing to 3.6 min.", "Our DFT code, r²SCAN single point, 12 runs (spin-polarised): from 10 s (12 atoms, 432 k-points) to 40 s (24 atoms, 128 k-points, light settings) on 16 vCPUs (AMD EPYC), summing to 4.8 min.", "Our DFT code, r²SCAN relaxation, 8 runs: from 7 s (12 atoms, 180 k-points, 6 steps) to 2.0 min (24 atoms, 96 k-points, spin-polarised, 6 steps) on 16 vCPUs (AMD EPYC), summing to 8.8 min.", "Our DFT code, r²SCAN single point (24 atoms, 128 k-points, spin-polarised, light settings): 46 s on 16 vCPUs (AMD EPYC).", "Our DFT code, r²SCAN single point with band energies (12 atoms, 432 k-points, bands at 115 k-points, spin-polarised): 24 s on 16 vCPUs (AMD EPYC).", "Our DFT code, r²SCAN single point with density of states (12 atoms, 108 k-points, 864-point k-mesh for the density of states, spin-polarised): 13 s on 16 vCPUs (AMD EPYC).", "Our DFT code, r²SCAN+SOC single point with density of states (12 atoms, 108 k-points, 864-point k-mesh for the density of states): 38 s on 16 vCPUs (AMD EPYC).", "Together these used 4.4 vCPU-hours."]}}